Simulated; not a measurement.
{"formula": "LaTa(PO4)2(SO4)", "space_group": "Cc", "property": "relaxed structure and formation energy", "method": {"name": "r²SCAN", "program": "dft", "known_error": "On oxides and halides in our tests, it missed measured formation enthalpies by 0.07 eV per atom and volumes by 1% on average. Its competing phases and elements may have used any of our builds. Put on one zero, their energies agreed within 0.13 meV per atom in nine of ten, but about one magnetic run in fifty ended in another state."}, "notes": ["The values with spin–orbit coupling rest on a further run, with no atom moved. All the others leave it out.", "The hull is built from a list of measured and predicted phases of these elements, in the same method. Most of those were relaxed by a learned potential and then loosely by DFT, which in a few left the potential's cell as it was.", "In our tests the cohesive energies of 22 transition metals missed by 0.4 eV per atom on average, and a compound carries its elements' errors in proportion.", "A label such as P1 counts that element's sites, in the structure's order.", "Our list of phases has no other structure of this formula, so none was compared.", "The relaxed crystal is itself among the listed phases, one from the Materials Project.", "In a wide-gap oxide of Ti, V, Nb, Ta, Mo or W, the gap in r²SCAN is typically 0 to 15% below the measured edge of absorption, by our tests."], "caution": "Some of these results are doubtful; see the notes after them.", "structure": {"cell": {"a": 16.023, "b": 9.001, "c": 9.28, "beta": 126.73}, "sites": [["La", "4a", -0.0049, 0.2486, 0.0025], ["Ta", "4a", 0.2204, 0.26, 0.7788], ["P", "4a", 0.1443, 0.4772, 0.4327], ["P", "4a", 0.4701, 0.3444, 0.0876], ["S", "4a", 0.241, 0.0682, 0.1189], ["O", "4a", 0.0643, 0.438, 0.9315], ["O", "4a", 0.0685, 0.2405, 0.6295], ["O", "4a", 0.103, 0.3611, 0.2898], ["O", "4a", 0.1711, 0.1604, 0.1301], ["O", "4a", 0.2174, 0.4113, 0.9232], ["O", "4a", 0.2191, 0.3985, 0.6221], ["O", "4a", 0.218, 0.0929, 0.6235], ["O", "4a", 0.2239, 0.0906, 0.9427], ["O", "4a", 0.3489, 0.0962, 0.2677], ["O", "4a", 0.3718, 0.252, 0.9364], ["O", "4a", 0.4643, 0.5037, 0.5153], ["O", "4a", 0.4729, 0.3467, 0.2514]], "relaxed_in": "r²SCAN", "before_relaxation": {"source": "a calculated one from the Materials Project", "space_group": "Cc", "cell": {"a": 16.003, "b": 9.283, "c": 9.344, "beta": 125.66}, "sites": [["La", "4a", 0, 0.2466, 0], ["Ta", "4a", 0.2237, 0.2628, 0.7703], ["P", "4a", 0.1372, 0.4714, 0.4149], ["P", "4a", 0.4715, 0.3594, 0.0864], ["S", "4a", 0.2519, 0.0743, 0.1449], ["O", "4a", 0.0665, 0.4406, 0.9353], ["O", "4a", 0.0751, 0.213, 0.6306], ["O", "4a", 0.0872, 0.3592, 0.2731], ["O", "4a", 0.1672, 0.143, 0.1351], ["O", "4a", 0.2058, 0.4225, 0.8879], ["O", "4a", 0.2145, 0.3859, 0.597], ["O", "4a", 0.2427, 0.0884, 0.6559], ["O", "4a", 0.2494, 0.1057, 0.9856], ["O", "4a", 0.3495, 0.1154, 0.3078], ["O", "4a", 0.3743, 0.2759, 0.9257], ["O", "4a", 0.4637, 0.4874, 0.5271], ["O", "4a", 0.4697, 0.3436, 0.2441]]}}, "values": {"formation_energy_eV_per_atom": -2.569, "energy_above_hull_meV_per_atom": 65, "cohesive_energy_eV_per_atom": 5.85, "band_gap_eV": 3.65, "gap_is_direct": true, "least_direct_gap_eV": 3.65, "density_g_per_cm3": 3.75, "volume_Å3_per_atom": 15.77, "magnetic_order": "none", "formation_energy_with_spin_orbit_eV_per_atom": -2.568, "band_gap_with_spin_orbit_eV": 3.59, "least_direct_gap_with_spin_orbit_eV": 3.59, "dimensions_of_bonding": 3, "is_polar": true, "nearest_neighbours_Å": {"S–O": 1.45, "P–O": 1.49, "Ta–O": 1.91, "La–O": 2.3}, "neighbours": {"La": "6 O at 2.30 to 2.47 Å", "Ta": "6 O at 1.91 to 2.13 Å [TaO₆ octahedron, uneven bonds, angles 86 to 94°]", "P1 and P2": "4 O at 1.49 to 1.59 Å", "S": "4 O (2 at 1.45 and 2 at 1.50 Å)", "O1, O3, O11 and O12": "1 P at 1.49 to 1.50 Å and 1 La at 2.30 to 2.37 Å", "O2, O5, O6 and O10": "1 P at 1.58 to 1.59 Å and 1 Ta at 1.91 to 1.96 Å (P–O–Ta 141 to 149°)", "O4 and O9": "1 S at 1.45 Å and 1 La at 2.45 to 2.47 Å", "O7 and O8": "1 S at 1.50 Å and 1 Ta at 2.07 to 2.13 Å (S–O–Ta 142 to 145°)"}, "lowest_mixture_of_other_formulas": [{"formula": "TaO(PO4)", "space_group": "Pnma", "share_of_atoms": 0.412, "formation_energy_eV_per_atom": -2.812, "structure_is_from": "the Materials Project"}, {"formula": "La2(SO4)3", "space_group": "C2/c", "share_of_atoms": 0.333, "formation_energy_eV_per_atom": -2.341, "structure_is_by_analogy": true}, {"formula": "LaP3O9", "space_group": "C222_1", "share_of_atoms": 0.255, "formation_energy_eV_per_atom": -2.729, "structure_is_from": "the Materials Project"}], "energy_above_that_mixture_meV_per_atom": 65}, "notes_on_the_results": {"notes": ["DFT reaches this structure both by itself and after a learned potential has taken the relaxation's first steps. No distortion of lower symmetry was looked for, except any that an order of spins or orbitals brings, so the crystal may be unstable against one.", "The crystal's relaxation moved far from the starting structure.", "Through its 6 O, La shares corners with 4 P and 2 S. Through its 6 O, Ta shares corners with 4 P and 2 S. Through its 4 O, each P shares corners with 2 La and 2 Ta. Through its 4 O, S shares corners with 2 La and 2 Ta.", "The formation energy is relative to double hcp La, bcc Ta, black P (measured enthalpies usually start from red P or else from white P, which lies higher), orthorhombic S₈ and O₂ molecules.", "No moments survive from a start with parallel spins.", "The band gap is direct, at the zone-boundary point k = (1, 0, 0). Here k is in the reciprocal axes of the conventional cell."]}, "run_times": {"relaxation_and_ground_state": ["The learned potential PET-MAD, first guess at the structure, which DFT may not use (34 atoms): 13 s on 4 vCPUs (Intel Xeon).", "r²SCAN single point, 4 runs (34 atoms): from 26 s (16 k-points) to 2.9 min (24 k-points, spin-polarised) on 4 vCPUs, summing to 6.2 min.", "r²SCAN relaxation (34 atoms, 24 k-points, 7 steps): 32 s on 16 vCPUs (AMD EPYC).", "r²SCAN relaxation (34 atoms, 16 k-points, 8 steps): 54 s on 4 vCPUs (Intel Xeon 6975P-C).", "r²SCAN single point with band energies, 2 runs (34 atoms, 16 k-points): 20 s (bands at 15 k-points) and 28 s (bands at 65 k-points) on 16 vCPUs (AMD EPYC).", "r²SCAN+SOC single point with band energies (34 atoms, 16 k-points, bands at 8 k-points): 33 s on 16 vCPUs (AMD EPYC).", "Together these used 60 vCPU-minutes."]}}